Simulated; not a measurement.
{"formula": "NaCaTlPb", "space_group": "F-43m", "property": "orbital make-up of the electronic states", "method": {"name": "r²SCAN, with Löwdin's projections of the states", "program": "our DFT code", "known_error": "In our tests on 61 crystals, our DFT code and VASP agreed within 0.05 eV on a centre and 1 point on a share nine times in ten, but another choice of orbitals often changes a share by 10 to 60% of itself, and typically moves a centre by 0.1 eV, or by 0.3 for an early metal's d and 0.7 for a metal's p."}, "notes": ["Our DFT code projects the states on free atoms' orbitals, made orthogonal by Löwdin's method, and our own script averages over energy, so counts and shares are approximate.", "A shell's centre is the mean energy of the middle 80% of its filled states, over all its element's atoms, and its marks are the means around their 10% and 90% points. Its count includes its share of the bonds, so a formally empty shell has one too.", "Energies are from the Fermi level, and states are counted down to −17 eV. A shell may have gaps between its marks, so its centre is a mean and needn't be a level. Weight in a distant band can pull a mark far out, and the centre too.", "Densities of states are of both spins, and are converged to about 5%, except beside narrow peaks and in dips. Those at the Fermi level are averaged over about 0.1 eV, so beside a steep edge they take in its tail.", "The rest of the states lies in shells that aren't named, such as most elements' outer s, or in no orbital, as between the atoms. Most metals' empty p shells aren't projected on, so their neighbours' counts and shares take in part of that weight.", "The empty d shell of Ca is projected on for the shares, and not for the counts.", "The d shell of Ca is wide enough to take in part of the neighbours' states, so its weight at the Fermi level can be too high.", "These states are calculated without spin–orbit coupling, which would split Pb 6p and Tl 6p."], "caution": "The crystal's structure or ground state is in some doubt; see the notes after the results.", "values": {"filled_shells": {"Tl 6s": {"electrons_per_atom": 1.8, "centre_eV": -6.49, "lower_mark_eV": -7.4, "upper_mark_eV": -3.0}, "Tl 6p": {"electrons_per_atom": 2.1, "centre_eV": -1.71, "lower_mark_eV": -5.1, "upper_mark_eV": -0.7}, "Pb 6s": {"electrons_per_atom": 1.7, "centre_eV": -8.33, "lower_mark_eV": -9.0, "upper_mark_eV": -5.5}, "Pb 6p": {"electrons_per_atom": 3.3, "centre_eV": -1.4, "lower_mark_eV": -3.7, "upper_mark_eV": -0.4}}, "states_at_the_fermi_level_per_eV_per_atom": 0.016, "mean_states_per_eV_per_atom_in_ranges_from_the_fermi_level": {"−1.5 to 0 eV": 0.55, "−0.3 to 0 eV": null, "0 to 0.3 eV": null, "0 to 1.5 eV": 0.41}, "shares_at_the_fermi_level_percent": {"Pb 6p": 53, "Tl 6p": 15, "Tl 6s": 12, "Ca 3d": 10, "Pb 6s": 4, "the rest": 7}, "states_at_the_fermi_level_per_eV_per_atom_of_its_element": {"Ca 3d": 0.006, "Tl 6s": 0.007, "Tl 6p": 0.009, "Pb 6s": 0.002, "Pb 6p": 0.034}}, "structure": {"cell": {"a": 7.682}, "sites": [["Na", "4a", 0, 0, 0], ["Ca", "4b", 0.5, 0.5, 0.5], ["Tl", "4c", 0.25, 0.25, 0.25], ["Pb", "4d", 0.75, 0.75, 0.75]], "relaxed_in": "r²SCAN", "starting_structure": "a calculated one from the Open Quantum Materials Database"}, "ground_state": {"method": "r²SCAN", "program": "our DFT code", "energy_above_hull_meV_per_atom": 0, "magnetic_order": "none"}, "notes_on_the_results": {"notes": ["No mean is given from −0.3 to 0 eV or from 0 to 0.3 eV, since so many states lie near the range's far end that the table's steps of 0.05 eV, with a slight error in the Fermi level, could change it by over a tenth.", "Within 1.5 eV of the Fermi level the density of states, per eV and atom and averaged over about 0.1 eV, is highest (0.75) at −1.30 eV. It stays above half of that from −2.23 to −0.23 eV, which reaches beyond those 1.5 eV.", "The remaining notes are on the crystal's structure and ground state.", "The ground state's bands, in r²SCAN, touch or overlap only slightly, and that functional can close a real gap.", "Spin–orbit coupling takes the ground state's density of states at the Fermi level from 0.02 to 0.07 per eV per atom."]}, "run_times": {"this_property": ["Our DFT code, r²SCAN single point with density of states, 2 runs (4 atoms, 7×7×7 k-mesh, 15×15×15 k-mesh for the density of states): 22 to 23 s each on 4 vCPUs (Intel Xeon).", "Of these, the runs added for the analysis of the shells (methods run: r²SCAN) used 92 vCPU-seconds.", "Of these, the runs added for the analysis of the Fermi level (methods run: r²SCAN) used 88 vCPU-seconds.", "A calculation may also rest on runs that weren't added for it."]}}